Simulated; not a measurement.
{"formula": "YZnSi", "space_group": "P6_3/mmc", "property": "relaxed structure and formation energy", "method": {"name": "r²SCAN", "program": "dft", "known_error": "On alloys and other crystals with few anions or none in our tests, it missed measured formation enthalpies by 0.05 eV per atom and volumes by 1.5% on average. Its competing phases and elements may have used any of our builds. Put on one zero, their energies agreed within 0.13 meV per atom in nine of ten, but about one magnetic run in fifty ended in another state."}, "notes": ["A learned potential took the relaxation's first steps, and DFT finished it. No distortion of lower symmetry was looked for, except any that an order of spins or orbitals brings, so the crystal may be unstable against one.", "The hull is built from a list of measured and predicted phases of these elements, in the same method. Most of those were relaxed by a learned potential and then loosely by DFT, which in a few left the potential's cell as it was.", "In our tests the cohesive energies of 22 transition metals missed by 0.4 eV per atom on average, and a compound carries its elements' errors in proportion.", "The states at the Fermi level are averaged over about 0.1 eV.", "The formation energy is relative to hcp Y (ferromagnetic in r²SCAN, unlike the real metal; the moments lower that metal by about 40 meV per Y atom), hcp Zn and diamond Si."], "values": {"formation_energy_eV_per_atom": -0.719, "energy_above_hull_meV_per_atom": 8, "cohesive_energy_eV_per_atom": 4.14, "band_gap_eV": 0.0, "states_at_fermi_level_per_eV_per_atom": 0.44, "unenhanced_sommerfeld_coefficient_mJ_per_K2_per_mol_of_atoms": 1.04, "density_g_per_cm3": 5.17, "volume_Å3_per_atom": 19.54, "magnetic_order": "none", "dimensions_of_bonding": 3, "is_polar": false, "nearest_neighbours_Å": {"Zn–Si": 2.36, "Y–Zn": 3.11}, "neighbours": {"Y": "6 Zn at 3.11 Å and 6 Si at 3.11 Å", "Zn": "3 Si at 2.36 Å and 6 Y at 3.11 Å", "Si": "3 Zn at 2.36 Å and 6 Y at 3.11 Å"}, "lowest_mixture_of_other_formulas": [{"formula": "Y3Zn2Si4", "space_group": "C2/m", "share_of_atoms": 0.429, "formation_energy_eV_per_atom": -0.728, "structure_is_from": "Alexandria"}, {"formula": "Y2Zn5Si", "space_group": "Cmcm", "share_of_atoms": 0.381, "formation_energy_eV_per_atom": -0.513, "structure_is_from": "Alexandria"}, {"formula": "YSi", "space_group": "Cmcm", "share_of_atoms": 0.191, "formation_energy_eV_per_atom": -0.9, "structure_is_from": "the Materials Project"}], "energy_above_that_mixture_meV_per_atom": -40}, "structure": {"cell": {"a": 4.08, "c": 8.131}, "sites": [["Y", "2a", 0, 0, 0], ["Zn", "2c", "1/3", "2/3", 0.25], ["Si", "2d", "1/3", "2/3", 0.75]], "relaxed_in": "r²SCAN", "before_relaxation": {"source": "a calculated one from the Alexandria database", "space_group": "P6_3/mmc", "cell": {"a": 4.115, "c": 8.066}, "sites": [["Y", "2a", 0, 0, 0], ["Zn", "2c", "1/3", "2/3", 0.25], ["Si", "2d", "1/3", "2/3", 0.75]]}}, "notes_on_the_results": {"notes": ["The crystal lies 8 meV per atom above another structure of this formula, one built by analogy with a form of YZnGe, in space group P6_3/mmc too but with its atoms arranged differently. That structure has a formation energy of −0.727 eV per atom and 19.5 Å³ per atom, and is listed with 12 atoms in its primitive cell. On its own mesh of k-points, that structure's gap is zero in r²SCAN.", "No lower state came from starting with parallel or opposed spins."]}, "run_times": {"relaxation_and_ground_state": ["The learned potential PET-MAD, first guess at the structure, which DFT may not use (6 atoms): 12 s on 4 vCPUs (AMD EPYC).", "r²SCAN single point, 10 runs: from 4 s (6 atoms, 405 k-points, light settings) to 18 s (12 atoms, 243 k-points, spin-polarised, light settings) on 4 vCPUs (Intel Xeon), summing to 89 s.", "r²SCAN single point, 2 runs (12 atoms, 250 k-points, spin-polarised, light settings): 6 to 11 s each on 16 vCPUs (Intel Xeon).", "r²SCAN relaxation (6 atoms, 405 k-points, 5 steps): 7 s on 4 vCPUs (Intel Xeon).", "r²SCAN relaxation (6 atoms, 864 k-points, 4 steps): 7 s on 16 vCPUs (Intel Xeon).", "r²SCAN single point with band energies (6 atoms, 500 k-points, bands at 158 k-points): 12 s on 4 vCPUs (Intel Xeon).", "Together these used 14 vCPU-minutes."]}}